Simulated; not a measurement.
{"material": "amorphous Ta₅₈Ti₂₄Si₁₈ oxide", "family": "optical oxide films and glasses", "design": {"base": "Ta", "second": "Si", "second_percent": 18, "third": "Ti", "third_percent": 24, "fourth": null, "fourth_percent": 0}, "nominal_atomic_percent": {"O": 69.6, "Si": 5.47, "Ta": 17.63, "Ti": 7.29}, "method": "One cell of this glass, which learned potentials quenched from the melt and DFT then relaxed. One cell's values scatter about the glass's. Springs kept the hot anions from pairing. So fast a quench leaves more disorder than a real glass has, and the composition may really crystallise or unmix. VASP then calculated the cells in r²SCAN+rVV10 at one k-point, without spin. A cell counts as relaxed if no force is over 0.15 eV/Å. A learned potential proposes how the ions follow a strain or a field, and directions in which it slides are pinned. That can leave one cell's modulus a fifth too high. The moduli are Voigt's averages, an upper bound. Neighbours are counted within 1.32 times the cation's usual distance to its three nearest anions, and their means are over the cations. The mean bond length averages each kind of bond's median. The formation energy is from the elements' crystals and molecules, whose runs had their own cutoff and k-meshes, with no correction. The electrons' responses are plain r²SCAN's. The spectrum is of independent electrons on a finer mesh, with the empty bands raised by HSE06's shift. Tauc's line is fitted where α is 30,000 to 200,000 per cm, and no gap is given where it ends well below the cells' lowest transitions. The index is at 633 nm, from ε∞ in a finite field, with that spectrum's dispersion.", "check_against_measurements": {"summary": "Against measurements on dense films and bulk glasses of oxides and oxynitrides, this method's mean error, and its root-mean-square error in a change, were: density 1% low and 5% (45 cases); Young's modulus 18% low and 21% (29 cases); index 1% high and 3% (34 cases); dielectric constant κ 3% low and 37% (76 cases); Tauc gap 13% low and 23% (31 cases, and 1 with no value). Over amorphous materials of all sorts, they were 1% high and 2% for 50 bond lengths, and 1% high and 13% for 53 coordination numbers. No formation energy or thermal conductivity was compared.", "properties": {"density": {"bar": "met", "least_change_taken_as_resolved": "12%"}, "Young's modulus": {"bar": "missed, with an error in a change of 21% (23% among films), against a bar of 11% and 64% for predicting no change", "least_change_taken_as_resolved": "26%"}, "refractive index": {"bar": "missed, with an error in a change of 4.1% among films, against a bar of 3.5% and 19% for predicting no change", "least_change_taken_as_resolved": "7%"}, "dielectric constant κ": {"bar": "missed, with an error in a change of 37% (45% among films), against a bar of 15% and 90% for predicting no change", "least_change_taken_as_resolved": "57%"}, "Tauc gap": {"bar": "missed, with an error in a change of 23%, against a bar of 9% and 39% for predicting no change", "least_change_taken_as_resolved": "26%"}, "mean bond length": {"bar": "missed, with an error in a change of 2.7% among films, against a bar of 2% and 22% for predicting no change", "least_change_taken_as_resolved": "4%"}, "mean coordination number": {"bar": "missed, with an error in a change of 13% (15% among films), against a bar of 10% and 69% for predicting no change", "least_change_taken_as_resolved": "17%"}}}, "atoms_in_the_cell": {"O": 71, "Si": 5, "Ta": 18, "Ti": 8}, "density_g_per_cm3": 5.792, "youngs_modulus_gpa": 78.752, "mean_coordination": 5.065, "mean_bond_length_angstrom": 1.877, "formation_energy_ev_per_atom": -3.061, "static_dielectric_constant": 16.149, "refractive_index": 2.04, "tauc_gap_ev": 4.485, "bulk_modulus_gpa": 55.849, "shear_modulus_gpa": 31.127, "electronic_dielectric_constant": 3.991, "hse06_gap_between_levels_at_gamma_ev": 4.545, "failures": [], "structure_from_the_learned_potential": {"cubic_cell_side_angstrom": 11.284, "positions_angstrom": {"O": [[9.053, 0.236, 0.657], [0.17, 1.486, 1.618], [1.935, 4.515, 9.788], [9.255, 6.44, 0.838], [4.148, 10.651, 0.399], [6.581, 10.265, 1.365], [9.711, 5.539, 6.912], [0.92, 3.921, 3.589], [7.832, 10.337, 9.96], [0.352, 7.219, 5.218], [8.51, 0.323, 5.679], [8.948, 8.96, 1.023], [7.311, 5.14, 5.518], [10.687, 0.232, 7.409], [6.458, 3.257, 2.717], [5.494, 3.963, 8.699], [0.561, 4.434, 6.102], [1.891, 6.555, 7.751], [6.841, 7.757, 0.25], [8.4, 5.077, 3.081], [4.479, 7.929, 1.064], [11.125, 0.843, 4.107], [9.905, 9.197, 5.545], [0.893, 7.037, 10.72], [7.345, 7.873, 5.461], [9.126, 3.183, 4.921], [8.673, 9.493, 7.641], [7.776, 2.452, 0.164], [4.723, 1.982, 0.888], [2.419, 9.229, 10.113], [11.046, 9.608, 9.402], [9.911, 3.806, 1.803], [2.52, 2.769, 1.657], [9.171, 7.247, 3.594], [4.593, 6.159, 7.431], [2.32, 2.049, 5.244], [4.919, 1.439, 6.443], [1.086, 9.54, 3.728], [2.399, 0.163, 2.399], [7.105, 2.877, 7.029], [10.695, 5.279, 9.551], [8.445, 1.086, 2.918], [3.693, 3.97, 3.945], [4.434, 4.868, 1.513], [6.403, 10.11, 6.855], [8.91, 7.585, 9.915], [6.673, 1.172, 9.176], [2.378, 0.719, 10.619], [0.085, 7.086, 2.574], [7.581, 9.932, 3.832], [0.88, 2.167, 8.459], [10.061, 10.006, 2.971], [0.561, 9.903, 0.943], [9.805, 2.805, 7.409], [3.238, 10.592, 7.96], [5.187, 6.11, 10.354], [3.865, 1.956, 8.947], [6.152, 6.629, 2.905], [7.82, 5.238, 8.454], [10.617, 7.534, 7.847], [0.619, 4.814, 0.714], [1.15, 9.468, 6.826], [7.074, 5.055, 0.721], [5.25, 9.692, 9.688], [6.668, 7.634, 8.444], [3.18, 10.573, 5.355], [2.771, 5.888, 5.479], [2.912, 3.752, 7.091], [4.507, 1.471, 3.527], [9.792, 1.405, 9.523], [3.482, 8.289, 6.554]], "Si": [[2.76, 9.734, 6.663], [0.784, 5.432, 10.486], [10.667, 1.674, 8.154], [3.221, 6.716, 6.789], [8.462, 7.711, 0.174]], "Ta": [[5.569, 2.181, 8.059], [6.847, 9.458, 8.564], [7.487, 6.449, 4.188], [8.323, 10.445, 2.086], [0.607, 11.03, 2.499], [10.687, 9.601, 7.553], [8.509, 3.972, 6.569], [7.941, 9.684, 5.67], [5.913, 5.803, 8.708], [4.555, 3.095, 2.46], [9.395, 1.381, 4.461], [2.259, 3.96, 5.208], [0.7, 3.274, 1.883], [0.333, 6.181, 6.7], [5.485, 6.3, 1.038], [7.907, 3.686, 1.607], [10.907, 8.412, 3.877], [8.26, 0.894, 10.402]], "Ti": [[3.765, 0.984, 5.101], [3.389, 10.678, 9.777], [2.422, 3.099, 8.667], [10.017, 5.848, 2.3], [5.409, 9.333, 0.347], [3.221, 0.955, 0.914], [0.791, 8.867, 10.739], [9.423, 6.285, 8.743]]}}, "structure_relaxed_by_dft": {"cubic_cell_side_angstrom": 11.212, "positions_angstrom": {"O": [[9.062, 0.23, 0.687], [0.166, 1.498, 1.599], [2.037, 4.409, 9.756], [9.118, 6.37, 0.74], [4.182, 10.791, 0.289], [6.503, 10.24, 1.356], [9.707, 5.495, 6.875], [0.872, 3.875, 3.689], [7.748, 10.215, 10.009], [0.212, 7.033, 5.131], [8.453, 0.377, 5.68], [8.842, 8.88, 1.046], [7.284, 5.165, 5.485], [10.686, 0.202, 7.323], [6.388, 3.271, 2.762], [5.427, 3.813, 8.72], [0.56, 4.25, 6.273], [1.918, 6.552, 7.88], [6.743, 7.732, 0.16], [8.272, 5.09, 3.024], [4.383, 7.984, 0.97], [11.053, 0.843, 4.079], [9.829, 9.144, 5.511], [1.07, 6.982, 10.642], [7.274, 7.863, 5.44], [9.117, 3.247, 4.848], [8.639, 9.448, 7.626], [7.713, 2.416, 0.153], [4.653, 2.186, 0.851], [2.455, 9.383, 10.059], [11.02, 9.524, 9.325], [9.827, 3.823, 1.815], [2.491, 2.798, 1.822], [9.058, 7.266, 3.523], [4.589, 5.954, 7.309], [2.261, 1.885, 5.223], [4.911, 1.352, 6.321], [1.086, 9.466, 3.696], [2.394, 0.164, 2.365], [7.012, 2.902, 6.877], [10.722, 5.244, 9.497], [8.359, 1.135, 2.9], [3.683, 3.97, 4.106], [4.289, 4.959, 1.611], [6.352, 10.054, 6.841], [8.841, 7.578, 9.775], [6.782, 1.093, 8.975], [2.309, 0.926, 10.574], [0.034, 7.062, 2.48], [7.485, 9.938, 3.831], [0.905, 2.145, 8.393], [9.983, 9.949, 2.957], [0.548, 9.837, 0.912], [9.699, 2.725, 7.361], [3.142, 10.561, 7.821], [5.064, 6.03, 10.262], [3.941, 1.65, 8.898], [6.073, 6.704, 2.833], [7.795, 5.165, 8.402], [10.609, 7.452, 7.771], [0.672, 4.756, 0.706], [1.167, 9.306, 6.67], [6.908, 5.007, 0.71], [5.181, 9.724, 9.545], [6.538, 7.542, 8.41], [3.248, 10.376, 5.214], [2.477, 5.829, 5.63], [2.97, 3.556, 7.128], [4.47, 1.459, 3.433], [9.818, 1.34, 9.497], [3.544, 8.182, 6.567]], "Si": [[2.775, 9.614, 6.558], [0.9, 5.383, 10.417], [10.62, 1.629, 8.095], [3.203, 6.636, 6.857], [8.37, 7.691, 0.107]], "Ta": [[5.6, 2.089, 7.932], [6.828, 9.365, 8.536], [7.388, 6.478, 4.141], [8.245, 10.394, 2.089], [0.597, 10.953, 2.465], [10.658, 9.495, 7.476], [8.473, 3.98, 6.507], [7.881, 9.679, 5.66], [5.87, 5.675, 8.656], [4.475, 3.176, 2.501], [9.337, 1.42, 4.437], [2.184, 3.774, 5.269], [0.646, 3.278, 1.938], [0.459, 6.079, 6.673], [5.369, 6.329, 1.002], [7.799, 3.667, 1.601], [10.829, 8.344, 3.859], [8.256, 0.86, 10.353]], "Ti": [[3.764, 0.887, 4.991], [3.407, 10.871, 9.606], [2.492, 2.926, 8.719], [9.873, 5.863, 2.244], [5.342, 9.367, 0.269], [3.201, 1.065, 0.918], [0.893, 8.824, 10.639], [9.425, 6.216, 8.683]]}}, "run_times": ["melt and quench on the learned potential PET-MAD-S 1.6 (with VASP's single points, to correct its pressure), 6 runs (102 atoms): 8,536 to 13,306 s each on 4 vCPUs (AMD EPYC).", "r²SCAN+rVV10 relaxation in VASP, 6 runs (102 atoms): 711 to 3,764 s each on 16 vCPUs (AMD EPYC, Intel Xeon).", "r²SCAN response to a field in VASP, 4 runs (102 atoms): 1,377 to 5,013 s each on 16 vCPUs (AMD EPYC, Intel Xeon).", "r²SCAN response to a field in VASP (again, by damped steps, as the Born charges had missed their sum rule), 2 runs (102 atoms): 2,570 to 6,568 s each on 16 vCPUs (AMD EPYC, Intel Xeon).", "r²SCAN+rVV10 force constants in VASP, 4 runs (102 atoms): 1,133 to 1,552 s each on 16 vCPUs (AMD EPYC).", "r²SCAN+rVV10 elastic constants in VASP, 5 runs (102 atoms): 1,120 to 2,089 s each on 16 vCPUs (AMD EPYC, Intel Xeon).", "HSE06 levels in VASP, 4 runs (102 atoms): 222 to 455 s each on 16 vCPUs (AMD EPYC, Intel Xeon).", "r²SCAN optical spectrum in VASP, 4 runs (102 atoms): 558 to 1,850 s each on 16 vCPUs (AMD EPYC, Intel Xeon).", "r²SCAN+rVV10 elastic constants in VASP, with no result: 1,523 s on 16 vCPUs (AMD EPYC)."]}